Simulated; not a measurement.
{"formula": "Sn(SCN)F", "space_group": "Pnma", "property": "Seebeck coefficient against doping and temperature", "of": {"carriers": "electrons"}, "method": {"name": "Boltzmann equation at a constant relaxation time, on HSE06's bands with spin–orbit coupling, as our own script fitted them to its levels and r²SCAN's", "program": "The DFT code and BoltzTraP2 26.3.1", "known_error": "In our only tests with gaps over 1 eV in r²SCAN, on three oxides and TiCoSb, whose gaps reach 2.2 eV, it fell short of all 14 measured coefficients, typically by a third. Our checks add no k-points between the lines that a note describes, so a value can occasionally be off by several times what they show, above all where many bands cross near an edge, as in a supercell."}, "notes": ["Each mass is that of one parabolic band with as many electrons and the same conductivity or Seebeck coefficient.", "The values without an axis are for grains of all orientations side by side.", "While one sign of carrier conducts, the coefficient depends on how the relaxation time changes with energy, and not on its length. The second set of values has scattering in proportion to the density of states, which in doped crystals missed measurements by more, nearly always falling short, and sometimes had the wrong sign.", "The highest power factor is sought among the dopings of 10¹⁷ to 10²¹ per cm³ that give the coefficient the carriers' own sign, and leave the Fermi level within 0.5 eV of the gap.", "Doping only moves the Fermi level in the static crystal's bands, which is crude at 10²¹ per cm³. Phonon drag and polarons are left out, and whether the crystal can be so doped or so heated isn't calculated.", "The remaining notes are on the crystal's structure and ground state.", "The gap in r²SCAN+rVV10 is typically 20 to 30% too narrow, by our tests."], "structure": {"cell": {"a": 7.601, "b": 4.292, "c": 11.903}, "sites": [["Sn", "4c", 0.1329, 0.25, 0.1013], ["C", "4c", 0.4314, 0.25, 0.8929], ["N", "4c", 0.3145, 0.25, 0.9575], ["S", "4c", 0.0862, 0.25, 0.7002], ["F", "4c", 0.4215, 0.25, 0.5272]], "relaxed_in": "r²SCAN+rVV10", "starting_structure": "a calculated one from the Materials Project"}, "values": {"net_doping_per_cm3": [1e+18, 1e+19, 1e+20, 1e+21], "seebeck_coefficient_microvolt_per_K": {"300 K": [-637, -439, -241, -54], "600 K": [-693, -494, -296, -102], "900 K": [-728, -530, -332, -138]}, "seebeck_coefficient_with_scattering_by_density_of_states_microvolt_per_K": {"300 K": [-622, -424, -230, -45], "600 K": [-678, -480, -281, -83], "900 K": [-707, -508, -310, -110]}, "seebeck_coefficient_by_axis_microvolt_per_K": {"a": {"300 K": [-643, -445, -246, -61], "600 K": [-700, -502, -303, -110], "900 K": [-736, -538, -339, -146]}, "b": {"300 K": [-633, -434, -237, -46], "600 K": [-685, -486, -287, -91], "900 K": [-716, -518, -320, -124]}, "c": {"300 K": [-618, -419, -223, -50], "600 K": [-683, -485, -287, -107], "900 K": [-738, -540, -343, -166]}}, "conductivity_over_relaxation_time_1e18_per_ohm_m_s": {"300 K": [0.031, 0.31, 3.1, 29], "600 K": [0.029, 0.29, 2.9, 27], "900 K": [0.027, 0.27, 2.7, 25]}, "conductivity_over_relaxation_time_by_axis_1e18_per_ohm_m_s": {"a": {"300 K": [0.046, 0.46, 4.7, 48], "600 K": [0.047, 0.47, 4.7, 45], "900 K": [0.045, 0.45, 4.5, 42]}, "b": {"300 K": [0.041, 0.41, 4.1, 36], "600 K": [0.037, 0.37, 3.7, 32], "900 K": [0.033, 0.33, 3.3, 28]}, "c": {"300 K": [0.0046, 0.046, 0.45, 3.5], "600 K": [0.004, 0.039, 0.39, 3.3], "900 K": [0.0036, 0.036, 0.36, 3.3]}}, "fermi_level_above_the_conduction_band_bottom_eV": {"300 K": [-0.13, -0.07, 0.0, 0.12], "600 K": [-0.31, -0.19, -0.06, 0.11], "900 K": [-0.5, -0.32, -0.14, 0.09]}, "conductivity_mass_in_electron_masses": {"300 K": [0.92, 0.92, 0.92, 0.97], "600 K": [0.96, 0.96, 0.96, 1.1], "900 K": [1.0, 1.0, 1.0, 1.1]}, "seebeck_mass_in_electron_masses": {"300 K": [3.0, 3.0, 2.9, 1.8], "600 K": [2.3, 2.3, 2.3, 1.8], "900 K": [2.1, 2.1, 2.0, 1.8]}, "highest_power_factor_over_relaxation_time_1e10_W_per_m_K2_s": {"300 K": 21, "600 K": 36, "900 K": 50}, "doping_at_that_power_factor_per_cm3": {"300 K": 2e+20, "600 K": 4e+20, "900 K": 6e+20}, "seebeck_coefficient_at_that_power_factor_microvolt_per_K": {"300 K": -169, "600 K": -177, "900 K": -175}, "gap_of_these_bands_eV": 3.53}, "ground_state": {"method": "r²SCAN+rVV10", "program": "dft", "energy_above_hull_meV_per_atom": 247, "magnetic_order": "none"}, "notes_on_the_results": {"notes": ["The bands are r²SCAN's, corrected by a fit to HSE06's own levels at 38 k-points. Near the edges the fit misses a point that is left out of it by about 2 meV, on average.", "The bands have a gap of 3.53 eV, against a gap of 2.97 eV in r²SCAN with spin–orbit coupling.", "Within 0.3 eV of their bottom, the conduction bands have minima at a point near k = (0.44, 0.39, 0) (2 valleys), at a point near k = (0.5, 0.36, 0.5) (2 valleys, 0.02 eV higher), at the zone-boundary point k = (0.5, 0.5, 0) (one valley, 0.16 eV higher) and at Γ (one valley, 0.28 eV higher). Here k is in the reciprocal axes of the conventional cell. Valleys with a barrier of under 15 meV between them count as one. Where two bands cross, the interpolation can make the crossing look like a valley.", "The sums count the calculated bands' states within 1.2 eV of the band edges, with BoltzTraP2's limit on the Fermi function's argument (fd._FD_XMAX) set to 60. For the second set, our script finds the mean squared velocity at each energy in bins of 0.005 meV, on up to eight randomly shifted k-meshes.", "BoltzTraP2 interpolated the bands from 447 k-points that symmetry leaves distinct, and misses further points near the edges by about 2 meV. The crystal's lattice planes lie up to 11.9 Å apart, so each k-point near a band edge was put on a line of 12 across the zone, at right angles to those planes. As a check, the sums were repeated with lines of half as many, and with a Fourier series that is smoother from one line to the next, each time with other random shifts. That changes the given tables of Seebeck coefficients and conductivities by 2% or less, with a coefficient's size taken as at least 86 μV/K and at most 500."]}, "run_times": {"this_property": ["r²SCAN single point, 2 runs (20 atoms): 13 s (30 k-points) and 24 s (120 k-points) on 4 vCPUs (AMD EPYC).", "r²SCAN single point with band energies, 2 runs (20 atoms, 30 k-points): 9 s (bands at 27 k-points) and 11 s (bands at 67 k-points) on 16 vCPUs (AMD EPYC).", "r²SCAN single point with band energies (20 atoms, 30 k-points, bands at 10 k-points): 15 s on 4 vCPUs (AMD EPYC).", "r²SCAN+SOC single point with band energies, 7 runs (20 atoms, 30 k-points): from 11 s (bands at 4 k-points) to 46 s (bands at 87 k-points) on 16 vCPUs (AMD EPYC), summing to 3.3 min.", "Gaussian-process model of a hybrid's correction to the bands, 3 runs: 1 s each on 4 vCPUs (Intel Xeon), summing to 3 s.", "HSE06+SOC single point with band energies, 3 runs (20 atoms, 18 k-points, light settings): from 68 s (bands at 9 k-points) to 73 s (bands at 12 k-points) on 32 vCPUs (AMD EPYC), summing to 3.5 min.", "r²SCAN+SOC single point with band energies, 3 runs (20 atoms, 30 k-points, bands at 69 k-points): 81 to 92 s each on 16 vCPUs (Intel Xeon), summing to 4.3 min.", "BoltzTraP2, band interpolation and Boltzmann transport, 3 runs (20 atoms, 12 bands): from 13 s (447 irreducible k-points) to 15 s (330 irreducible k-points) on 4 vCPUs (AMD EPYC), summing to 42 s.", "BoltzTraP2, band interpolation and search for valleys (20 atoms, 12 bands, 246 irreducible k-points): 4 s on 4 vCPUs (AMD EPYC).", "Together these used 4.1 vCPU-hours."]}}